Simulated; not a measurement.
{"material": "amorphous La₀.₉Hf₀.₁O₁.₁₃N₀.₂₈ on 4H-SiC", "family": "amorphous insulators on GaN and silicon carbide", "design": {"channel": "4H-SiC", "host": "La", "guest": "Hf", "share": 0.1, "nitrogen": 0.2}, "what": "one periodic stack of amorphous La₀.₉Hf₀.₁O₁.₁₃N₀.₂₈ and 4H-SiC(0001), with two interfaces", "formula": "Hf4La33C120H24N13O50Si120", "method": "Quenched from the melt with the learned potential PET-MAD, and partly relaxed in r²SCAN with the channel's inner planes held. The barriers use this stack's line-up, HSE06 edges for the channel, and dielectric-dependent PBE0 edges for the vibrating glass. The channel is two mirrored halves, whose backs are capped with hydrogen and face each other across a gap.", "check_against_measurements": {"summary": "Barriers for holes were compared with 18 photoemission values from three groups, mostly of simple oxides on GaN. A change of insulator within one group's values was 0.63 eV off, against 1.03 eV for predicting no change, but among the metal oxides alone it was hardly better than predicting no change. Barriers for electrons failed the same check (1.6 eV off, no better than no change), and oxynitrides, the interface's own dipole and the other properties are unchecked.", "properties": {"barrier for holes": {"bar": "missed, with an error in a change of 0.63 eV, where 0.5 was allowed and predicting no change gives 1.03", "least_change_taken_as_resolved": "0.65 eV"}}, "failed": {"barrier for electrons": "an error in a change of 1.63 eV, against a bar of 0.50 and 1.60 for predicting no change"}}, "known_limit": "Against 12 measured cases on GaN and SiC, ten of this method's conduction edges were within about 0.8 eV, as often high as low. MgO's was about 3 eV too low, and that of an oxide of Al and Ti 1.5 eV too high. So a change in the barrier for electrons between insulators was no better than predicting none.", "caveats": ["By our own rule, a cell is partly crystallised if its cations' strongest Bragg peak is over half a perfect crystal's. Glassy ones have 0.15 to 0.4 of it, and some lie between.", "The hybrid's gaps of these glasses can miss those of real films by about 2 eV either way. Silica's is 9.9 eV against a measured 8.9 (Afanas'ev and Stesmans, 2000), and MgO's barriers on GaN are 2.3 eV for holes and 0.1 for electrons, against a measured 1.2 and 2.8 (Supardan and colleagues, 2019)."], "quench_ps": 13.8, "partly_crystallised": false, "strongest_bragg_peak_of_the_cations": 0.446, "barriers_ev": {"electrons": -0.051, "holes": 0.501}, "r2scan_gap_at_one_k_point_ev": 1.233, "largest_force_left_ev_angstrom": 0.11, "structure_from_learned_potential": {"lattice_angstrom": [[9.228, 5.328, 0.0], [-9.228, 5.328, 0.0], [0.0, 0.0, 47.101]], "sites_fractional": [["Si", 0.0039, 0.5039, 0.5774], ["Si", 0.1659, 0.8378, 0.5831], ["Si", 0.0014, 0.0052, 0.5814], ["Si", 0.1728, 0.3385, 0.5832], ["Si", 0.3327, 0.6717, 0.5834], ["Si", 0.3351, 0.1676, 0.5815], ["Si", 0.5014, 0.5015, 0.5833], ["Si", 0.666, 0.8332, 0.5831], ["Si", 0.5006, 0.0022, 0.583], ["Si", 0.6707, 0.3379, 0.5831], ["Si", 0.8381, 0.6736, 0.5825], ["Si", 0.8363, 0.1703, 0.5838], ["C", 0.1695, 0.6722, 0.568], ["C", 0.335, 0.001, 0.5684], ["C", 0.1689, 0.1711, 0.5685], ["C", 0.3362, 0.5052, 0.5695], ["C", 0.5007, 0.8354, 0.5693], ["C", 0.5035, 0.3367, 0.5689], ["C", 0.6684, 0.6681, 0.5693], ["C", 0.8323, 0.0025, 0.5692], ["C", 0.6697, 0.1701, 0.5698], ["C", 0.835, 0.5047, 0.5685], ["C", 0.0004, 0.8378, 0.5681], ["C", 0.0029, 0.3338, 0.5689], ["Si", 0.1675, 0.6678, 0.5282], ["Si", 0.3336, 0.9999, 0.5287], ["Si", 0.1671, 0.1676, 0.5286], ["Si", 0.334, 0.501, 0.5291], ["Si", 0.4999, 0.8335, 0.529], ["Si", 0.5008, 0.334, 0.5288], ["Si", 0.6668, 0.6669, 0.529], ["Si", 0.8326, 0.0003, 0.5289], ["Si", 0.6669, 0.167, 0.5291], ["Si", 0.8333, 0.5008, 0.5282], ["Si", 1.0, 0.8341, 0.5285], ["Si", 0.0004, 0.3329, 0.5284], ["C", 0.1667, 0.5, 0.5151], ["C", 0.3333, 0.8333, 0.5151], ["C", 0.1667, 1.0, 0.5151], ["C", 0.3333, 0.3333, 0.5151], ["C", 0.5, 0.6667, 0.5151], ["C", 0.5, 0.1667, 0.5151], ["C", 0.6667, 0.5, 0.5151], ["C", 0.8333, 0.8333, 0.5151], ["C", 0.6667, 1.0, 0.5151], ["C", 0.8333, 0.3333, 0.5151], ["C", 0.0, 0.6667, 0.5151], ["C", 0.0, 0.1667, 0.5151], ["Si", 0.1667, 0.5, 0.4749], ["Si", 0.3333, 0.8333, 0.4749], ["Si", 0.1667, 1.0, 0.4749], ["Si", 0.3333, 0.3333, 0.4749], ["Si", 0.5, 0.6667, 0.4749], ["Si", 0.5, 0.1667, 0.4749], ["Si", 0.6667, 0.5, 0.4749], ["Si", 0.8333, 0.8333, 0.4749], ["Si", 0.6667, 1.0, 0.4749], ["Si", 0.8333, 0.3333, 0.4749], ["Si", 0.0, 0.6667, 0.4749], ["Si", 0.0, 0.1667, 0.4749], ["C", 0.1667, 0.6667, 0.4615], ["C", 0.3333, 0.0, 0.4615], ["C", 0.1667, 0.1667, 0.4615], ["C", 0.3333, 0.5, 0.4615], ["C", 0.5, 0.8333, 0.4615], ["C", 0.5, 0.3333, 0.4615], ["C", 0.6667, 0.6667, 0.4615], ["C", 0.8333, 0.0, 0.4615], ["C", 0.6667, 0.1667, 0.4615], ["C", 0.8333, 0.5, 0.4615], ["C", 0.0, 0.8333, 0.4615], ["C", 0.0, 0.3333, 0.4615], ["Si", 0.1667, 0.6667, 0.4214], ["Si", 0.3333, 0.0, 0.4214], ["Si", 0.1667, 0.1667, 0.4214], ["Si", 0.3333, 0.5, 0.4214], ["Si", 0.5, 0.8333, 0.4214], ["Si", 0.5, 0.3333, 0.4214], ["Si", 0.6667, 0.6667, 0.4214], ["Si", 0.8333, 0.0, 0.4214], ["Si", 0.6667, 0.1667, 0.4214], ["Si", 0.8333, 0.5, 0.4214], ["Si", 0.0, 0.8333, 0.4214], ["Si", 0.0, 0.3333, 0.4214], ["C", 1.0, 0.5, 0.4082], ["C", 0.1667, 0.8333, 0.4082], ["C", 0.0, 0.0, 0.4082], ["C", 0.1667, 0.3333, 0.4082], ["C", 0.3333, 0.6667, 0.4082], ["C", 0.3333, 0.1667, 0.4082], ["C", 0.5, 0.5, 0.4082], ["C", 0.6667, 0.8333, 0.4082], ["C", 0.5, 1.0, 0.4082], ["C", 0.6667, 0.3333, 0.4082], ["C", 0.8333, 0.6667, 0.4082], ["C", 0.8333, 0.1667, 0.4082], ["Si", 1.0, 0.5, 0.368], ["Si", 0.1667, 0.8333, 0.368], ["Si", 0.0, 0.0, 0.368], ["Si", 0.1667, 0.3333, 0.368], ["Si", 0.3333, 0.6667, 0.368], ["Si", 0.3333, 0.1667, 0.368], ["Si", 0.5, 0.5, 0.368], ["Si", 0.6667, 0.8333, 0.368], ["Si", 0.5, 1.0, 0.368], ["Si", 0.6667, 0.3333, 0.368], ["Si", 0.8333, 0.6667, 0.368], ["Si", 0.8333, 0.1667, 0.368], ["C", 0.1667, 0.6667, 0.3546], ["C", 0.3333, 0.0, 0.3546], ["C", 0.1667, 0.1667, 0.3546], ["C", 0.3333, 0.5, 0.3546], ["C", 0.5, 0.8333, 0.3546], ["C", 0.5, 0.3333, 0.3546], ["C", 0.6667, 0.6667, 0.3546], ["C", 0.8333, 0.0, 0.3546], ["C", 0.6667, 0.1667, 0.3546], ["C", 0.8333, 0.5, 0.3546], ["C", 0.0, 0.8333, 0.3546], ["C", 0.0, 0.3333, 0.3546], ["H", 0.1667, 0.6667, 0.3319], ["H", 0.3333, 0.0, 0.3319], ["H", 0.1667, 0.1667, 0.3319], ["H", 0.3333, 0.5, 0.3319], ["H", 0.5, 0.8333, 0.3319], ["H", 0.5, 0.3333, 0.3319], ["H", 0.6667, 0.6667, 0.3319], ["H", 0.8333, 0.0, 0.3319], ["H", 0.6667, 0.1667, 0.3319], ["H", 0.8333, 0.5, 0.3319], ["H", 0.0, 0.8333, 0.3319], ["H", 0.0, 0.3333, 0.3319], ["Si", 0.0002, 0.4997, 0.0011], ["Si", 0.1681, 0.8338, 0.9993], ["Si", 0.0043, 0.9995, 0.9954], ["Si", 0.1648, 0.3322, 0.9998], ["Si", 0.3367, 0.6654, 0.9978], ["Si", 0.3375, 0.1771, 0.9999], ["Si", 0.5123, 0.5058, 0.0013], ["Si", 0.6701, 0.8375, 0.9998], ["Si", 0.4981, 0.0012, 0.9981], ["Si", 0.6673, 0.3343, 0.0002], ["Si", 0.8369, 0.6694, 0.0032], ["Si", 0.8337, 0.1697, 0.9988], ["C", 0.1701, 0.6674, 0.0126], ["C", 0.3336, 0.0039, 0.0123], ["C", 0.1662, 0.1666, 0.0127], ["C", 0.3373, 0.5, 0.0124], ["C", 0.5002, 0.8344, 0.0123], ["C", 0.5045, 0.3368, 0.0144], ["C", 0.6716, 0.6736, 0.0148], ["C", 0.8381, 0.0037, 0.0117], ["C", 0.6659, 0.1662, 0.0128], ["C", 0.834, 0.5002, 0.0143], ["C", 0.0048, 0.8369, 0.0133], ["C", 0.9997, 0.3336, 0.0138], ["Si", 0.1678, 0.667, 0.053], ["Si", 0.3333, 0.0007, 0.0528], ["Si", 0.1658, 0.1659, 0.0528], ["Si", 0.3339, 0.5001, 0.0529], ["Si", 0.4998, 0.8335, 0.0527], ["Si", 0.5004, 0.3335, 0.0538], ["Si", 0.6678, 0.6681, 0.0542], ["Si", 0.8349, 0.001, 0.0524], ["Si", 0.6663, 0.166, 0.053], ["Si", 0.8333, 0.5001, 0.054], ["Si", 0.0008, 0.8344, 0.0533], ["Si", 0.9997, 0.3328, 0.0535], ["C", 0.1667, 0.5, 0.0667], ["C", 0.3333, 0.8333, 0.0667], ["C", 0.1667, 1.0, 0.0667], ["C", 0.3333, 0.3333, 0.0667], ["C", 0.5, 0.6667, 0.0667], ["C", 0.5, 0.1667, 0.0667], ["C", 0.6667, 0.5, 0.0667], ["C", 0.8333, 0.8333, 0.0667], ["C", 0.6667, 1.0, 0.0667], ["C", 0.8333, 0.3333, 0.0667], ["C", 0.0, 0.6667, 0.0667], ["C", 0.0, 0.1667, 0.0667], ["Si", 0.1667, 0.5, 0.1069], ["Si", 0.3333, 0.8333, 0.1069], ["Si", 0.1667, 1.0, 0.1069], ["Si", 0.3333, 0.3333, 0.1069], ["Si", 0.5, 0.6667, 0.1069], ["Si", 0.5, 0.1667, 0.1069], ["Si", 0.6667, 0.5, 0.1069], ["Si", 0.8333, 0.8333, 0.1069], ["Si", 0.6667, 1.0, 0.1069], ["Si", 0.8333, 0.3333, 0.1069], ["Si", 0.0, 0.6667, 0.1069], ["Si", 0.0, 0.1667, 0.1069], ["C", 0.1667, 0.6667, 0.1203], ["C", 0.3333, 0.0, 0.1203], ["C", 0.1667, 0.1667, 0.1203], ["C", 0.3333, 0.5, 0.1203], ["C", 0.5, 0.8333, 0.1203], ["C", 0.5, 0.3333, 0.1203], ["C", 0.6667, 0.6667, 0.1203], ["C", 0.8333, 0.0, 0.1203], ["C", 0.6667, 0.1667, 0.1203], ["C", 0.8333, 0.5, 0.1203], ["C", 0.0, 0.8333, 0.1203], ["C", 0.0, 0.3333, 0.1203], ["Si", 0.1667, 0.6667, 0.1604], ["Si", 0.3333, 0.0, 0.1604], ["Si", 0.1667, 0.1667, 0.1604], ["Si", 0.3333, 0.5, 0.1604], ["Si", 0.5, 0.8333, 0.1604], ["Si", 0.5, 0.3333, 0.1604], ["Si", 0.6667, 0.6667, 0.1604], ["Si", 0.8333, 0.0, 0.1604], ["Si", 0.6667, 0.1667, 0.1604], ["Si", 0.8333, 0.5, 0.1604], ["Si", 0.0, 0.8333, 0.1604], ["Si", 0.0, 0.3333, 0.1604], ["C", 1.0, 0.5, 0.1736], ["C", 0.1667, 0.8333, 0.1736], ["C", 0.0, 0.0, 0.1736], ["C", 0.1667, 0.3333, 0.1736], ["C", 0.3333, 0.6667, 0.1736], ["C", 0.3333, 0.1667, 0.1736], ["C", 0.5, 0.5, 0.1736], ["C", 0.6667, 0.8333, 0.1736], ["C", 0.5, 1.0, 0.1736], ["C", 0.6667, 0.3333, 0.1736], ["C", 0.8333, 0.6667, 0.1736], ["C", 0.8333, 0.1667, 0.1736], ["Si", 1.0, 0.5, 0.2138], ["Si", 0.1667, 0.8333, 0.2138], ["Si", 0.0, 0.0, 0.2138], ["Si", 0.1667, 0.3333, 0.2138], ["Si", 0.3333, 0.6667, 0.2138], ["Si", 0.3333, 0.1667, 0.2138], ["Si", 0.5, 0.5, 0.2138], ["Si", 0.6667, 0.8333, 0.2138], ["Si", 0.5, 1.0, 0.2138], ["Si", 0.6667, 0.3333, 0.2138], ["Si", 0.8333, 0.6667, 0.2138], ["Si", 0.8333, 0.1667, 0.2138], ["C", 0.1667, 0.6667, 0.2272], ["C", 0.3333, 0.0, 0.2272], ["C", 0.1667, 0.1667, 0.2272], ["C", 0.3333, 0.5, 0.2272], ["C", 0.5, 0.8333, 0.2272], ["C", 0.5, 0.3333, 0.2272], ["C", 0.6667, 0.6667, 0.2272], ["C", 0.8333, 0.0, 0.2272], ["C", 0.6667, 0.1667, 0.2272], ["C", 0.8333, 0.5, 0.2272], ["C", 0.0, 0.8333, 0.2272], ["C", 0.0, 0.3333, 0.2272], ["H", 0.1667, 0.6667, 0.2499], ["H", 0.3333, 0.0, 0.2499], ["H", 0.1667, 0.1667, 0.2499], ["H", 0.3333, 0.5, 0.2499], ["H", 0.5, 0.8333, 0.2499], ["H", 0.5, 0.3333, 0.2499], ["H", 0.6667, 0.6667, 0.2499], ["H", 0.8333, 0.0, 0.2499], ["H", 0.6667, 0.1667, 0.2499], ["H", 0.8333, 0.5, 0.2499], ["H", 0.0, 0.8333, 0.2499], ["H", 0.0, 0.3333, 0.2499], ["O", 0.0247, 0.4094, 0.9121], ["O", 0.5475, 0.5225, 0.9675], ["La", 0.0924, 0.636, 0.7879], ["N", 0.0114, 0.9317, 0.7361], ["O", 0.4671, 0.458, 0.677], ["O", 0.5695, 0.6279, 0.9135], ["O", 0.672, 0.8335, 0.9651], ["N", 0.8563, 0.8849, 0.6714], ["La", 0.0024, 0.7059, 0.714], ["La", 0.4899, 0.2755, 0.6498], ["O", 0.3178, 0.6771, 0.6179], ["N", 0.1526, 0.8347, 0.6184], ["La", 0.7116, 0.4934, 0.8189], ["O", 0.1764, 0.3465, 0.6179], ["La", 0.7187, 0.7795, 0.7824], ["La", 0.7826, 0.7176, 0.9378], ["La", 0.2924, 0.22, 0.8577], ["O", 0.9883, 0.4916, 0.9667], ["O", 0.2495, 0.7889, 0.8358], ["N", 0.2877, 0.2934, 0.7457], ["O", 0.3322, 0.5742, 0.722], ["O", 0.6351, 0.2158, 0.8108], ["La", 0.3638, 0.4436, 0.9376], ["O", 0.0576, 0.0044, 0.842], ["N", 0.5525, 0.3934, 0.858], ["La", 0.2649, 0.0831, 0.716], ["O", 0.6887, 0.3532, 0.6177], ["N", 0.0989, 0.4161, 0.7829], ["La", 0.6415, 0.2223, 0.8674], ["O", 0.2575, 0.8485, 0.7094], ["O", 0.667, 0.7946, 0.7322], ["O", 0.6761, 0.341, 0.9658], ["O", 0.7554, 0.9954, 0.8038], ["N", 0.1974, 0.0649, 0.6686], ["Hf", 0.0386, 0.8985, 0.646], ["O", 0.7661, 0.482, 0.6769], ["O", 0.3496, 0.2066, 0.9657], ["O", 0.3657, 0.7408, 0.8998], ["La", 0.6716, 0.9976, 0.651], ["La", 0.0828, 0.4574, 0.8627], ["La", 0.0339, 0.1958, 0.6541], ["La", 0.6799, 0.6558, 0.6516], ["O", 0.5552, 0.96, 0.8577], ["La", 0.8731, 0.2559, 0.8025], ["O", 0.2872, 0.4473, 0.8481], ["O", 0.3094, 0.2288, 0.8077], ["Hf", 0.3413, 0.8711, 0.8731], ["O", 0.218, 0.2186, 0.9085], ["N", 0.7433, 0.7264, 0.84], ["O", 0.489, 0.9961, 0.9636], ["La", 0.9923, 0.7681, 0.8498], ["O", 0.8456, 0.6769, 0.6177], ["O", 0.7095, 0.1898, 0.9117], ["O", 0.9617, 0.7602, 0.7968], ["O", 0.9573, 0.504, 0.7397], ["La", 0.4827, 0.9283, 0.8065], ["O", 0.9031, 0.2289, 0.8512], ["La", 0.1197, 0.0072, 0.7852], ["N", 0.0099, 0.9897, 0.9592], ["La", 0.4995, 0.4834, 0.7257], ["La", 0.5876, 0.9192, 0.9293], ["O", 0.0432, 0.7295, 0.6677], ["O", 0.1462, 0.8119, 0.8934], ["O", 0.1564, 0.3305, 0.9654], ["O", 0.1638, 0.8276, 0.9645], ["La", 0.326, 0.4526, 0.7933], ["La", 0.4415, 0.8087, 0.7243], ["O", 0.5005, 0.4995, 0.6181], ["La", 0.4801, 0.2292, 0.7749], ["N", 0.3222, 0.9739, 0.7753], ["Hf", 0.8549, 0.9446, 0.7126], ["La", 0.9436, 0.5136, 0.6415], ["La", 0.1006, 0.3693, 0.7293], ["La", 0.2474, 0.0352, 0.9328], ["O", 0.4684, 0.7287, 0.7854], ["O", 0.3352, 0.6552, 0.9629], ["O", 0.8475, 0.1773, 0.619], ["La", 0.3175, 0.8799, 0.6541], ["O", 0.5862, 0.5175, 0.7783], ["O", 0.4751, 0.7898, 0.6746], ["O", 0.6613, 0.8256, 0.6178], ["O", 0.3382, 0.1659, 0.6154], ["O", 0.5046, 0.0016, 0.6178], ["Hf", 0.8224, 0.3627, 0.9374], ["La", 0.3178, 0.5416, 0.6558], ["O", 0.832, 0.1818, 0.9639], ["O", 0.3944, 0.0763, 0.8827], ["La", 0.9837, 0.1536, 0.9295], ["O", 0.561, 0.1168, 0.6749], ["N", 0.8724, 0.1426, 0.7079], ["La", 0.7491, 0.2948, 0.7051], ["O", 0.8585, 0.5507, 0.9211], ["O", 0.5461, 0.2739, 0.7276], ["La", 0.147, 0.6518, 0.9317], ["O", 0.0007, 0.0137, 0.616], ["La", 0.5301, 0.6059, 0.8668], ["N", 0.0732, 0.4241, 0.6722], ["O", 0.802, 0.9357, 0.9053], ["N", 0.9451, 0.5126, 0.8292], ["La", 0.8185, 0.9774, 0.8547]]}, "structure_after_r2scan": {"lattice_angstrom": [[9.228, 5.328, 0.0], [-9.228, 5.328, 0.0], [0.0, 0.0, 47.101]], "sites_fractional": [["Si", 0.0025, 0.5022, 0.5727], ["Si", 0.1646, 0.8376, 0.5825], ["Si", 0.999, 0.0021, 0.5811], ["Si", 0.1708, 0.335, 0.583], ["Si", 0.3308, 0.6669, 0.5835], ["Si", 0.3322, 0.1659, 0.5812], ["Si", 0.4984, 0.4986, 0.583], ["Si", 0.6641, 0.8296, 0.5829], ["Si", 0.4977, 0.9989, 0.5832], ["Si", 0.6656, 0.3327, 0.5827], ["Si", 0.8365, 0.6718, 0.5822], ["Si", 0.8313, 0.1658, 0.5838], ["C", 0.1681, 0.6702, 0.5681], ["C", 0.3338, 0.9998, 0.5683], ["C", 0.1659, 0.1684, 0.5683], ["C", 0.3334, 0.5019, 0.5693], ["C", 0.4982, 0.8322, 0.5695], ["C", 0.5011, 0.3345, 0.5686], ["C", 0.6667, 0.6651, 0.5691], ["C", 0.8305, 0.0003, 0.5692], ["C", 0.6665, 0.1668, 0.5696], ["C", 0.8335, 0.5015, 0.5688], ["C", 0.9988, 0.8357, 0.5678], ["C", 0.0002, 0.3323, 0.5693], ["Si", 0.1681, 0.6684, 0.5276], ["Si", 0.3335, 0.0001, 0.5287], ["Si", 0.1669, 0.1671, 0.5286], ["Si", 0.334, 0.5004, 0.5291], ["Si", 0.4997, 0.8328, 0.5292], ["Si", 0.5, 0.3332, 0.5288], ["Si", 0.6666, 0.6667, 0.5289], ["Si", 0.8318, 0.9996, 0.529], ["Si", 0.6657, 0.1656, 0.5292], ["Si", 0.8323, 0.5003, 0.5276], ["Si", 0.9997, 0.8343, 0.5284], ["Si", 0.9999, 0.3319, 0.5279], ["C", 0.1667, 0.5, 0.5151], ["C", 0.3333, 0.8333, 0.5151], ["C", 0.1667, 1.0, 0.5151], ["C", 0.3333, 0.3333, 0.5151], ["C", 0.5, 0.6667, 0.5151], ["C", 0.5, 0.1667, 0.5151], ["C", 0.6667, 0.5, 0.5151], ["C", 0.8333, 0.8333, 0.5151], ["C", 0.6667, 1.0, 0.5151], ["C", 0.8333, 0.3333, 0.5151], ["C", 0.0, 0.6667, 0.5151], ["C", 0.0, 0.1667, 0.5151], ["Si", 0.1667, 0.5, 0.4749], ["Si", 0.3333, 0.8333, 0.4749], ["Si", 0.1667, 1.0, 0.4749], ["Si", 0.3333, 0.3333, 0.4749], ["Si", 0.5, 0.6667, 0.4749], ["Si", 0.5, 0.1667, 0.4749], ["Si", 0.6667, 0.5, 0.4749], ["Si", 0.8333, 0.8333, 0.4749], ["Si", 0.6667, 1.0, 0.4749], ["Si", 0.8333, 0.3333, 0.4749], ["Si", 0.0, 0.6667, 0.4749], ["Si", 0.0, 0.1667, 0.4749], ["C", 0.1667, 0.6667, 0.4615], ["C", 0.3333, 0.0, 0.4615], ["C", 0.1667, 0.1667, 0.4615], ["C", 0.3333, 0.5, 0.4615], ["C", 0.5, 0.8333, 0.4615], ["C", 0.5, 0.3333, 0.4615], ["C", 0.6667, 0.6667, 0.4615], ["C", 0.8333, 0.0, 0.4615], ["C", 0.6667, 0.1667, 0.4615], ["C", 0.8333, 0.5, 0.4615], ["C", 0.0, 0.8333, 0.4615], ["C", 0.0, 0.3333, 0.4615], ["Si", 0.1667, 0.6667, 0.4214], ["Si", 0.3333, 0.0, 0.4214], ["Si", 0.1667, 0.1667, 0.4214], ["Si", 0.3333, 0.5, 0.4214], ["Si", 0.5, 0.8333, 0.4214], ["Si", 0.5, 0.3333, 0.4214], ["Si", 0.6667, 0.6667, 0.4214], ["Si", 0.8333, 0.0, 0.4214], ["Si", 0.6667, 0.1667, 0.4214], ["Si", 0.8333, 0.5, 0.4214], ["Si", 0.0, 0.8333, 0.4214], ["Si", 0.0, 0.3333, 0.4214], ["C", 1.0, 0.5, 0.4082], ["C", 0.1667, 0.8333, 0.4082], ["C", 0.0, 0.0, 0.4082], ["C", 0.1667, 0.3333, 0.4082], ["C", 0.3333, 0.6667, 0.4082], ["C", 0.3333, 0.1667, 0.4082], ["C", 0.5, 0.5, 0.4082], ["C", 0.6667, 0.8333, 0.4082], ["C", 0.5, 1.0, 0.4082], ["C", 0.6667, 0.3333, 0.4082], ["C", 0.8333, 0.6667, 0.4082], ["C", 0.8333, 0.1667, 0.4082], ["Si", 1.0, 0.5, 0.368], ["Si", 0.1667, 0.8333, 0.368], ["Si", 0.0, 0.0, 0.368], ["Si", 0.1667, 0.3333, 0.368], ["Si", 0.3333, 0.6667, 0.368], ["Si", 0.3333, 0.1667, 0.368], ["Si", 0.5, 0.5, 0.368], ["Si", 0.6667, 0.8333, 0.368], ["Si", 0.5, 1.0, 0.368], ["Si", 0.6667, 0.3333, 0.368], ["Si", 0.8333, 0.6667, 0.368], ["Si", 0.8333, 0.1667, 0.368], ["C", 0.1667, 0.6667, 0.3546], ["C", 0.3333, 0.0, 0.3546], ["C", 0.1667, 0.1667, 0.3546], ["C", 0.3333, 0.5, 0.3546], ["C", 0.5, 0.8333, 0.3546], ["C", 0.5, 0.3333, 0.3546], ["C", 0.6667, 0.6667, 0.3546], ["C", 0.8333, 0.0, 0.3546], ["C", 0.6667, 0.1667, 0.3546], ["C", 0.8333, 0.5, 0.3546], ["C", 0.0, 0.8333, 0.3546], ["C", 0.0, 0.3333, 0.3546], ["H", 0.1667, 0.6667, 0.3319], ["H", 0.3333, 0.0, 0.3319], ["H", 0.1667, 0.1667, 0.3319], ["H", 0.3333, 0.5, 0.3319], ["H", 0.5, 0.8333, 0.3319], ["H", 0.5, 0.3333, 0.3319], ["H", 0.6667, 0.6667, 0.3319], ["H", 0.8333, 0.0, 0.3319], ["H", 0.6667, 0.1667, 0.3319], ["H", 0.8333, 0.5, 0.3319], ["H", 0.0, 0.8333, 0.3319], ["H", 0.0, 0.3333, 0.3319], ["Si", 0.9972, 0.4955, 0.001], ["Si", 0.1661, 0.8283, 0.999], ["Si", 0.0014, 0.9976, 0.9956], ["Si", 0.1612, 0.329, 0.9997], ["Si", 0.3353, 0.6628, 0.9976], ["Si", 0.3339, 0.1728, 0.9996], ["Si", 0.5093, 0.5012, 0.0012], ["Si", 0.6684, 0.8365, 0.9999], ["Si", 0.4959, 0.9977, 0.9979], ["Si", 0.6617, 0.3286, 0.0004], ["Si", 0.8347, 0.6658, 0.0094], ["Si", 0.8311, 0.1673, 0.9991], ["C", 0.1676, 0.6633, 0.0124], ["C", 0.3307, 0.0001, 0.0118], ["C", 0.1639, 0.164, 0.0127], ["C", 0.3355, 0.4974, 0.012], ["C", 0.4987, 0.8317, 0.0123], ["C", 0.5009, 0.3329, 0.0144], ["C", 0.6696, 0.6708, 0.0147], ["C", 0.8361, 0.0015, 0.0118], ["C", 0.6635, 0.1632, 0.013], ["C", 0.8306, 0.4965, 0.0142], ["C", 0.0022, 0.8331, 0.0129], ["C", 0.9976, 0.3313, 0.0139], ["Si", 0.1679, 0.6662, 0.0528], ["Si", 0.3331, 0.0, 0.0525], ["Si", 0.1654, 0.1659, 0.0527], ["Si", 0.3332, 0.499, 0.0527], ["Si", 0.4996, 0.8335, 0.0526], ["Si", 0.4992, 0.3322, 0.0537], ["Si", 0.6664, 0.6677, 0.0548], ["Si", 0.8345, 0.0013, 0.0524], ["Si", 0.6653, 0.165, 0.0529], ["Si", 0.8327, 0.4984, 0.0546], ["Si", 0.0013, 0.8348, 0.0539], ["Si", 0.9998, 0.3325, 0.0535], ["C", 0.1667, 0.5, 0.0667], ["C", 0.3333, 0.8333, 0.0667], ["C", 0.1667, 1.0, 0.0667], ["C", 0.3333, 0.3333, 0.0667], ["C", 0.5, 0.6667, 0.0667], ["C", 0.5, 0.1667, 0.0667], ["C", 0.6667, 0.5, 0.0667], ["C", 0.8333, 0.8333, 0.0667], ["C", 0.6667, 1.0, 0.0667], ["C", 0.8333, 0.3333, 0.0667], ["C", 0.0, 0.6667, 0.0667], ["C", 0.0, 0.1667, 0.0667], ["Si", 0.1667, 0.5, 0.1069], ["Si", 0.3333, 0.8333, 0.1069], ["Si", 0.1667, 1.0, 0.1069], ["Si", 0.3333, 0.3333, 0.1069], ["Si", 0.5, 0.6667, 0.1069], ["Si", 0.5, 0.1667, 0.1069], ["Si", 0.6667, 0.5, 0.1069], ["Si", 0.8333, 0.8333, 0.1069], ["Si", 0.6667, 1.0, 0.1069], ["Si", 0.8333, 0.3333, 0.1069], ["Si", 0.0, 0.6667, 0.1069], ["Si", 0.0, 0.1667, 0.1069], ["C", 0.1667, 0.6667, 0.1203], ["C", 0.3333, 0.0, 0.1203], ["C", 0.1667, 0.1667, 0.1203], ["C", 0.3333, 0.5, 0.1203], ["C", 0.5, 0.8333, 0.1203], ["C", 0.5, 0.3333, 0.1203], ["C", 0.6667, 0.6667, 0.1203], ["C", 0.8333, 0.0, 0.1203], ["C", 0.6667, 0.1667, 0.1203], ["C", 0.8333, 0.5, 0.1203], ["C", 0.0, 0.8333, 0.1203], ["C", 0.0, 0.3333, 0.1203], ["Si", 0.1667, 0.6667, 0.1604], ["Si", 0.3333, 0.0, 0.1604], ["Si", 0.1667, 0.1667, 0.1604], ["Si", 0.3333, 0.5, 0.1604], ["Si", 0.5, 0.8333, 0.1604], ["Si", 0.5, 0.3333, 0.1604], ["Si", 0.6667, 0.6667, 0.1604], ["Si", 0.8333, 0.0, 0.1604], ["Si", 0.6667, 0.1667, 0.1604], ["Si", 0.8333, 0.5, 0.1604], ["Si", 0.0, 0.8333, 0.1604], ["Si", 0.0, 0.3333, 0.1604], ["C", 1.0, 0.5, 0.1736], ["C", 0.1667, 0.8333, 0.1736], ["C", 0.0, 0.0, 0.1736], ["C", 0.1667, 0.3333, 0.1736], ["C", 0.3333, 0.6667, 0.1736], ["C", 0.3333, 0.1667, 0.1736], ["C", 0.5, 0.5, 0.1736], ["C", 0.6667, 0.8333, 0.1736], ["C", 0.5, 1.0, 0.1736], ["C", 0.6667, 0.3333, 0.1736], ["C", 0.8333, 0.6667, 0.1736], ["C", 0.8333, 0.1667, 0.1736], ["Si", 1.0, 0.5, 0.2138], ["Si", 0.1667, 0.8333, 0.2138], ["Si", 0.0, 0.0, 0.2138], ["Si", 0.1667, 0.3333, 0.2138], ["Si", 0.3333, 0.6667, 0.2138], ["Si", 0.3333, 0.1667, 0.2138], ["Si", 0.5, 0.5, 0.2138], ["Si", 0.6667, 0.8333, 0.2138], ["Si", 0.5, 1.0, 0.2138], ["Si", 0.6667, 0.3333, 0.2138], ["Si", 0.8333, 0.6667, 0.2138], ["Si", 0.8333, 0.1667, 0.2138], ["C", 0.1667, 0.6667, 0.2272], ["C", 0.3333, 0.0, 0.2272], ["C", 0.1667, 0.1667, 0.2272], ["C", 0.3333, 0.5, 0.2272], ["C", 0.5, 0.8333, 0.2272], ["C", 0.5, 0.3333, 0.2272], ["C", 0.6667, 0.6667, 0.2272], ["C", 0.8333, 0.0, 0.2272], ["C", 0.6667, 0.1667, 0.2272], ["C", 0.8333, 0.5, 0.2272], ["C", 0.0, 0.8333, 0.2272], ["C", 0.0, 0.3333, 0.2272], ["H", 0.1667, 0.6667, 0.2499], ["H", 0.3333, 0.0, 0.2499], ["H", 0.1667, 0.1667, 0.2499], ["H", 0.3333, 0.5, 0.2499], ["H", 0.5, 0.8333, 0.2499], ["H", 0.5, 0.3333, 0.2499], ["H", 0.6667, 0.6667, 0.2499], ["H", 0.8333, 0.0, 0.2499], ["H", 0.6667, 0.1667, 0.2499], ["H", 0.8333, 0.5, 0.2499], ["H", 0.0, 0.8333, 0.2499], ["H", 0.0, 0.3333, 0.2499], ["O", 0.003, 0.3871, 0.9125], ["O", 0.5491, 0.5196, 0.9675], ["La", 0.0616, 0.5967, 0.7864], ["N", 0.9964, 0.902, 0.7351], ["O", 0.4583, 0.4341, 0.6759], ["O", 0.5522, 0.616, 0.9137], ["O", 0.6706, 0.8276, 0.9654], ["N", 0.8438, 0.8639, 0.6711], ["La", 0.9892, 0.6783, 0.7116], ["La", 0.4821, 0.2522, 0.6499], ["O", 0.3092, 0.6646, 0.6179], ["N", 0.1529, 0.8321, 0.6176], ["La", 0.6852, 0.46, 0.818], ["O", 0.167, 0.3381, 0.6175], ["La", 0.6919, 0.7485, 0.7822], ["La", 0.766, 0.7013, 0.9363], ["La", 0.2571, 0.1843, 0.8576], ["O", 0.9736, 0.4829, 0.9669], ["O", 0.2177, 0.7475, 0.8369], ["N", 0.2698, 0.2711, 0.7451], ["O", 0.3147, 0.5436, 0.7174], ["O", 0.6069, 0.1796, 0.8098], ["La", 0.3552, 0.4208, 0.9386], ["O", 0.0244, 0.9661, 0.8436], ["N", 0.523, 0.3577, 0.8572], ["La", 0.2506, 0.0554, 0.7153], ["O", 0.6817, 0.3477, 0.6172], ["N", 0.0753, 0.383, 0.782], ["La", 0.6134, 0.1919, 0.8679], ["O", 0.2458, 0.8223, 0.7086], ["O", 0.6519, 0.7634, 0.7314], ["O", 0.6667, 0.3327, 0.9662], ["O", 0.7209, 0.9586, 0.8041], ["N", 0.1896, 0.0412, 0.6682], ["Hf", 0.0291, 0.8785, 0.6446], ["O", 0.763, 0.4594, 0.6772], ["O", 0.3439, 0.2001, 0.9651], ["O", 0.3432, 0.7187, 0.9007], ["La", 0.6665, 0.9801, 0.6512], ["La", 0.0556, 0.4279, 0.862], ["La", 0.0268, 0.1782, 0.6535], ["La", 0.6728, 0.6352, 0.6511], ["O", 0.5249, 0.93, 0.8576], ["La", 0.8475, 0.2214, 0.8029], ["O", 0.258, 0.4141, 0.8471], ["O", 0.2719, 0.1901, 0.8074], ["Hf", 0.3125, 0.8409, 0.8732], ["O", 0.2025, 0.2026, 0.9089], ["N", 0.7112, 0.6919, 0.8401], ["O", 0.4845, 0.9885, 0.9634], ["La", 0.9622, 0.7334, 0.8501], ["O", 0.8454, 0.6715, 0.6172], ["O", 0.69, 0.1681, 0.912], ["O", 0.9296, 0.7223, 0.7973], ["O", 0.9395, 0.4802, 0.7396], ["La", 0.4525, 0.8915, 0.8066], ["O", 0.8871, 0.1949, 0.8509], ["La", 0.0897, 0.9683, 0.7849], ["N", 0.0069, 0.9824, 0.9596], ["La", 0.4824, 0.4562, 0.7253], ["La", 0.5605, 0.8854, 0.93], ["O", 0.0335, 0.7062, 0.6653], ["O", 0.12, 0.7827, 0.8938], ["O", 0.1489, 0.3262, 0.9652], ["O", 0.1559, 0.8152, 0.9643], ["La", 0.2998, 0.4193, 0.7933], ["La", 0.4275, 0.7782, 0.7238], ["O", 0.4944, 0.4956, 0.6177], ["La", 0.4481, 0.1949, 0.7755], ["N", 0.2947, 0.9421, 0.7762], ["Hf", 0.8402, 0.9176, 0.7125], ["La", 0.9275, 0.4822, 0.6417], ["La", 0.0851, 0.3405, 0.729], ["La", 0.2315, 0.0185, 0.9334], ["O", 0.44, 0.6991, 0.7821], ["O", 0.3349, 0.6542, 0.9626], ["O", 0.8416, 0.1734, 0.6188], ["La", 0.3086, 0.8587, 0.6539], ["O", 0.5607, 0.489, 0.7783], ["O", 0.4707, 0.7698, 0.6734], ["O", 0.6596, 0.8179, 0.6174], ["O", 0.3313, 0.1672, 0.615], ["O", 0.5004, 0.9978, 0.618], ["Hf", 0.8054, 0.3434, 0.9371], ["La", 0.3092, 0.5223, 0.656], ["O", 0.8285, 0.1785, 0.9643], ["O", 0.3652, 0.047, 0.8824], ["La", 0.9663, 0.1366, 0.9297], ["O", 0.5513, 0.0948, 0.6756], ["N", 0.8547, 0.1157, 0.7086], ["La", 0.7337, 0.2665, 0.7067], ["O", 0.8341, 0.5287, 0.9202], ["O", 0.5292, 0.2468, 0.7286], ["La", 0.1324, 0.6299, 0.9321], ["O", 0.995, 0.0038, 0.6158], ["La", 0.5021, 0.5639, 0.8667], ["N", 0.0549, 0.3996, 0.6711], ["O", 0.7862, 0.9122, 0.9063], ["N", 0.9086, 0.4656, 0.8278], ["La", 0.7848, 0.9414, 0.8553]]}, "definitions": "The barrier for holes is the channel's valence edge less the insulator's, and that for electrons is the insulator's conduction edge less the channel's. By our own rule, the glass's valence edge passes over one filled level for every 20 anions, which in oxides usually puts it 0.2 to 0.7 eV under the highest, and with nitrogen can put it further. Its conduction edge passes over up to as many empty levels that are spread over fewer than ten atoms.", "run_times": ["r²SCAN and HSE06 on the channel's crystal (8 atoms): 8 s on 16 vCPUs (Intel Xeon).", "melt, quench and vibrations of the glass with PET-MAD, 6 runs (94 atoms): 772 to 1,903 s each on 4 vCPUs (AMD EPYC, Intel Xeon).", "r²SCAN relaxation of the glass in the DFT code, 6 runs (94 atoms): 177 to 720 s each on 16 vCPUs (AMD EPYC, Intel Xeon).", "levels of the glass in the DFT code, once with HSE06 and twice with dielectric-dependent PBE0, 6 runs (94 atoms): 353 to 561 s each on 16 vCPUs (AMD EPYC, Intel Xeon).", "melt and quench of the insulator on the channel with PET-MAD, 10 runs (268 atoms): 958 to 1,598 s each on 16 vCPUs (AMD EPYC, Intel Xeon).", "r²SCAN relaxation of the stack in the DFT code, 10 runs (364 atoms): 292 to 1,184 s each on 16 vCPUs (AMD EPYC, Intel Xeon)."]}